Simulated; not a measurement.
{"formula": "Ce2TiReN6", "space_group": "P2_1/c", "property": "Bader charges", "method": {"name": "r²SCAN, with Bader's analysis of the density", "program": "our DFT code", "known_error": "In our tests on over 100 crystals, our DFT code's and VASP's mean charges of an element differed by 0.01 e in the median, and by about 0.3 e at most, in perchlorates, where our DFT code's match a calculation with all the electrons."}, "notes": ["A Bader charge is not an oxidation state: in a salt it's usually smaller, and in an alloy it also counts how the atoms share the space.", "Our own script averages the atoms' charges, and gives any maximum of the density on a bond between two like atoms of a non-metal or metalloid to those atoms.", "Electrons between the atoms, as in an electride, count as an atom's unless the density has a maximum there.", "The values leave out spin–orbit coupling.", "The remaining notes are on the crystal's structure and ground state.", "r²SCAN leaves the 4f electron of trivalent Ce at the Fermi level, which can make an insulator a metal. A partly filled 4f shell has several states in r²SCAN, and a calculation can end in one that is up to 0.1 eV per atom above the lowest."], "structure": {"cell": {"a": 5.47, "b": 5.571, "c": 9.499, "beta": 125.05}, "sites": [["Ce", "4e", 0.2543, 0.0489, 0.7491], ["Ti", "2a", 0, 0, 0], ["Re", "2d", 0.5, 0, 0.5], ["N", "4e", 0.1712, 0.0196, 0.2529], ["N", "4e", 0.2449, 0.6959, 0.0418], ["N", "4e", 0.3481, 0.2036, 0.0438]], "relaxed_in": "r²SCAN", "starting_structure": "a calculated one from the Alexandria database"}, "values": {"mean_charges_e": {"Ce": 2.1, "Ti": 2.06, "Re": 2.34, "N": -1.43}, "mean_basin_volumes_Å3": {"Ce": 15.7, "Ti": 7.2, "Re": 9.8, "N": 11.7}}, "ground_state": {"method": "r²SCAN", "program": "our DFT code", "energy_above_hull_meV_per_atom": 55, "magnetic_order": "none"}, "run_times": {"this_property": ["Our DFT code, r²SCAN single point with Bader charges (20 atoms, 378 k-points): 52 s on 16 vCPUs (Intel Xeon)."]}}